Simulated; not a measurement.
{"material": "ZrO2 with Gd on 6.25% of the cation sites, Ti on 3.12% of the cation sites and compensating vacancies on 1.56% of the O sites, stress-free", "series": ["Fluorite oxides with 2 Gd on cation sites, 1 Ti on cation sites and 1 anion vacancy, in a cell of 32 formula units, stress-free: the host changes", "ZrO2 with 2 X on cation sites, 1 Ti on cation sites and 1 anion vacancy, in a cell of 32 formula units, stress-free: the element X changes", "ZrO2 with 2 Gd on cation sites, 1 X on cation sites and 1 anion vacancy, in a cell of 32 formula units, stress-free: the element X changes", "ZrO2 with 2n Gd on cation sites, n Ti on cation sites and n anion vacancies, in a cell of 32 formula units, stress-free: the number n changes"], "method": "Plane-wave PAW DFT in our DFT code, with static nuclei, in a neutral periodic cell of 32 formula units, Zr29Gd2TiO63. Structures were searched with the learned potential PET-MAD, which also proposed the steps, and relaxed on r²SCAN+rVV10's forces at the k-point (¼, ¼, ¼). Values in r²SCAN, PBEsol and LDA are each relaxed again in that functional, on its own lattice, and HSE06's are single points on the r²SCAN+rVV10 structures. Energies, gaps and charges are taken on four k-points that include Γ, after a search for lower electronic states, which also tries spin in the main method, and in the others if the gap is narrow. A gap is between the last filled and the first empty level there, a defect's included. The smooth cutoff is centred at 570 eV, or 510 eV in HSE06. The cell's edges are free and its angles held. The polar phase's long axis is a, its polar and spacer layers alternate along b, and its polar axis is c. Space groups are those of the pure oxides. The starting state was tested for a plateau by relaxing its atoms further, towards 0.001 eV/Å, and then its cell if they moved, and any fall of over 0.5 meV per formula unit was kept. The reversed states and any minimum on a route weren't tested so. The cations are in one fixed quasi-random arrangement. The 4f shell of Gd is held in the core. Coordinations are Hoppe's effective ones, with their weighted bond lengths. The dopants' and vacancies' sites aren't searched again in the reversed state, so it can differ in energy. Uniform reversal is a climbing elastic band on which the rows of anions along c are held in step, as is the ions' net shift along a and b. The atoms are otherwise free. A barrier is its top over the starting state. That top wasn't tested for a second unstable direction, so a lower way may lie beside it. The polarisation is half the charge that a reversal moves along c, by Berry phases. Those phases, and the images' and the reversed state's energies, are at (¼, ¼, ¼). The steepest slope is the field along c at which the band's own path would run downhill throughout. Nothing is relaxed in a field, so it only estimates the intrinsic coercive field. Real films switch by nuclei and moving walls, at lower fields. The free path holds no atoms, and its barrier depends on the cell's size. It was searched with PET-MAD, on which its way between the saddles rests. The other methods have only the saddle that is highest in the main one.", "known_errors": ["The checks against measurements give mean differences, for r²SCAN+rVV10 unless another method is named. Our marks were set beforehand. A value's is in brackets, and changes between compositions or stresses have to be within 50% of their size, with 80% going the right way.", "The polarisation by the tetragonal route, against spontaneous ones inferred from Y-doped HfO2 films: 12% off on 3 values (mark 20%). This met our marks.", "That polarisation, against √3 times the remanent one of (111) HfO2 films with Ce, Y or Zr: 2.1 times as large on 5 values (mark 20%); the changes are 46% off; 2 of 2 go the right way. This missed our marks. A remanent value counts only the part of a film that is polar and switches.", "The steepest slope of a uniform reversal's energy against its polarisation, on the route where it's least, against the coercive fields along c of (111) HfO2 films with Ce, Y or Zr: 7.7 times as large on 5 values (mark 50%). This missed our marks. Films switch by nuclei and moving walls.", "Barriers have no measured values. Other dopants weren't checked, nor the effects of vacancies or strain.", "VASP's r²SCAN+rVV10 differs by 4% on 22 barriers (of 74 meV per formula unit on average).", "In undoped crystals, on 24 barriers (of 106 meV per formula unit on average), the differences from the RPA are 5% for r²SCAN+rVV10, 7% for r²SCAN, 5% for PBEsol, 9% for LDA and 12% for HSE06.", "The free path is searched twice, the second time harder, and the lower sound one is kept. ", "Our DFT code warns that the Berry phases' mesh is coarse, but 2×2×4 k-points changed 15 polarisations by 0.3% at most.", "Another quasi-random arrangement of the dopants changed 48 uniform barriers by 11% on average, and 37 meV per formula unit at most."], "starting_state": {"r²SCAN+rVV10": {"a_b_c_A": [5.27, 5.088, 5.112], "volume_per_cation_site_A3": 34.26, "by_element": {"Gd": {"coordination": 6.8, "bond_A": 2.305, "bader_charge_e": 2.21}, "Zr": {"coordination": 6.6, "bond_A": 2.144, "bader_charge_e": 2.69}, "Ti": {"coordination": 5.6, "bond_A": 1.986, "bader_charge_e": 2.32}, "O": {"coordination": 3.3, "bond_A": 2.143, "bader_charge_e": -1.34}}, "mean_anion_shifts_from_fluorite_A": {"tetragonal_along_a": 0.333, "polar_along_c": 0.261, "antipolar_along_c": 0.251}}, "gap_eV": {"r²SCAN+rVV10": 3.13, "HSE06": 4.39}}, "uniform_reversal": {"by the tetragonal structure": {"motion": "The threefold oxygens go back through their fluorite sites, and the same layers end polar.", "barrier_meV_per_formula_unit": {"r²SCAN+rVV10": 19.3, "r²SCAN": 19.6, "PBEsol": 19.6, "LDA": 15.1, "HSE06": 20.4}, "polarisation_uC_per_cm2": {"r²SCAN+rVV10": 47.3, "r²SCAN": 45.2, "PBEsol": 48.1, "LDA": 49.4}, "steepest_slope_as_a_field_there_and_back_MV_per_cm": {"r²SCAN+rVV10": [6.6, 6.3], "r²SCAN": [6.7, 5.6], "PBEsol": [6.4, 6.2], "LDA": [8.9, 8.6]}, "reversed_state's_energy_meV_per_formula_unit": {"r²SCAN+rVV10": 0.1, "r²SCAN": 0.4, "PBEsol": 0.5, "LDA": -0.3}, "r²SCAN+rVV10": {"tetragonal_minimum": "yes", "note": "A structure on the way lies below both polar states, so they're only metastable against it.", "anions'_mean_travel_against_the_cations_A": 0.52, "effective_charge_of_an_anion_over_that_travel_e": -1.97, "images": {"charge_switched_uC_per_cm2": [0.0, 7.6, 15.0, 22.2, 32.6, 44.3, 53.3, 62.1, 70.2, 78.1, 83.5, 89.0, 94.5], "energy_meV_per_formula_unit": [0.0, 5.2, 14.9, 19.2, 11.0, -4.2, -9.9, -2.9, 8.4, 13.7, 10.7, 3.9, 0.1], "largest_force_left_eV_per_A": 0.07}}, "top": {"r²SCAN+rVV10": {"a_b_c_A": [5.241, 5.106, 5.112], "volume_per_cation_site_A3": 34.19, "by_element": {"Gd": {"coordination": 7.4, "bond_A": 2.331, "bader_charge_e": 2.22}, "Zr": {"coordination": 6.4, "bond_A": 2.139, "bader_charge_e": 2.69}, "Ti": {"coordination": 4.8, "bond_A": 1.954, "bader_charge_e": 2.32}, "O": {"coordination": 3.2, "bond_A": 2.14, "bader_charge_e": -1.34}}, "mean_anion_shifts_from_fluorite_A": {"tetragonal_along_a": 0.285, "polar_along_c": 0.132, "antipolar_along_c": 0.107}}, "gap_eV": {"r²SCAN+rVV10": 3.23, "HSE06": 4.48}}}, "with the layers changing roles": {"motion": "The spacer layers turn polar as the polar ones turn into spacers. Halfway is the Pbcn structure, or the tetragonal one where the antipolar shift vanishes.", "barrier_meV_per_formula_unit": {"r²SCAN+rVV10": 19.5, "r²SCAN": 20.1, "PBEsol": 19.8, "LDA": 16.9, "HSE06": 20.8}, "polarisation_uC_per_cm2": {"r²SCAN+rVV10": 46.7, "r²SCAN": 44.5, "PBEsol": 47.4, "LDA": 49.0}, "steepest_slope_as_a_field_there_and_back_MV_per_cm": {"r²SCAN+rVV10": [6.8, 6.2], "r²SCAN": [6.5, 5.3], "PBEsol": [6.5, 6.0], "LDA": [9.4, 8.6]}, "reversed_state's_energy_meV_per_formula_unit": {"r²SCAN+rVV10": 7.4, "r²SCAN": 7.1, "PBEsol": 8.6, "LDA": 9.8}, "antipolar_shift_near_halfway_A": {"r²SCAN+rVV10": 0.01, "r²SCAN": 0.01, "PBEsol": 0.01, "LDA": 0.01}, "r²SCAN+rVV10": {"note": "A structure on the way lies below both polar states, so they're only metastable against it.", "anions'_mean_travel_against_the_cations_A": 0.516, "effective_charge_of_an_anion_over_that_travel_e": -1.97, "images": {"charge_switched_uC_per_cm2": [0.0, 3.3, 7.5, 12.1, 16.8, 22.2, 27.1, 33.0, 39.4, 46.3, 53.4, 59.6, 65.1, 70.5, 77.0, 80.5, 84.9, 89.2, 93.4], "energy_meV_per_formula_unit": [0.0, 1.1, 5.1, 11.0, 16.6, 19.4, 17.9, 12.2, 3.8, -3.7, -5.2, -1.5, 6.1, 13.2, 16.9, 16.2, 13.0, 9.2, 7.4], "largest_force_left_eV_per_A": 0.07}}, "top": {"r²SCAN+rVV10": {"a_b_c_A": [5.24, 5.105, 5.111], "volume_per_cation_site_A3": 34.18, "by_element": {"Gd": {"coordination": 7.4, "bond_A": 2.331, "bader_charge_e": 2.22}, "Zr": {"coordination": 6.4, "bond_A": 2.138, "bader_charge_e": 2.69}, "Ti": {"coordination": 4.9, "bond_A": 1.972, "bader_charge_e": 2.33}, "O": {"coordination": 3.2, "bond_A": 2.141, "bader_charge_e": -1.34}}, "mean_anion_shifts_from_fluorite_A": {"tetragonal_along_a": 0.286, "polar_along_c": 0.132, "antipolar_along_c": 0.107}}, "gap_eV": {"r²SCAN+rVV10": 3.18, "HSE06": 4.42}}}, "across the cation planes": {"motion": "The threefold oxygens go on through a plane of cations, by the Pbcm structure. That moves charge the opposite way to the other two routes.", "barrier_meV_per_formula_unit": {"r²SCAN+rVV10": 121.2, "r²SCAN": 130.9, "PBEsol": 123.6, "LDA": 123.0, "HSE06": 147.8}, "polarisation_uC_per_cm2": {"r²SCAN+rVV10": 67.1, "r²SCAN": 68.5, "PBEsol": 67.0, "LDA": 67.2}, "steepest_slope_as_a_field_there_and_back_MV_per_cm": {"r²SCAN+rVV10": [13.3, 14.3], "r²SCAN": [13.9, 15.0], "PBEsol": [13.9, 15.0], "LDA": [14.9, 15.4]}, "reversed_state's_energy_meV_per_formula_unit": {"r²SCAN+rVV10": 7.0, "r²SCAN": 7.2, "PBEsol": 6.1, "LDA": 6.3}, "r²SCAN+rVV10": {"anions'_mean_travel_against_the_cations_A": 0.723, "effective_charge_of_an_anion_over_that_travel_e": -2.02, "images": {"charge_switched_uC_per_cm2": [0.0, 8.5, 19.0, 32.6, 49.5, 68.7, 86.3, 102.0, 114.9, 125.7, 134.2], "energy_meV_per_formula_unit": [0.0, 6.7, 30.5, 68.6, 104.5, 121.3, 107.9, 79.0, 42.9, 14.9, 7.0], "largest_force_left_eV_per_A": 0.08}}, "top": {"r²SCAN+rVV10": {"a_b_c_A": [5.295, 5.035, 5.044], "volume_per_cation_site_A3": 33.62, "by_element": {"Gd": {"coordination": 6.8, "bond_A": 2.312, "bader_charge_e": 2.2}, "Zr": {"coordination": 6.1, "bond_A": 2.129, "bader_charge_e": 2.67}, "Ti": {"coordination": 4.8, "bond_A": 1.899, "bader_charge_e": 2.29}, "O": {"coordination": 3.0, "bond_A": 2.114, "bader_charge_e": -1.34}}, "mean_anion_shifts_from_fluorite_A": {"tetragonal_along_a": 0.345, "polar_along_c": 0.625, "antipolar_along_c": 0.623}}, "gap_eV": {"r²SCAN+rVV10": 3.38, "HSE06": 4.66}}}}, "easiest_uniform_route": {"r²SCAN+rVV10": "by the tetragonal structure or with the layers changing roles (within 2 meV)", "r²SCAN": "by the tetragonal structure or with the layers changing roles (within 2 meV)", "PBEsol": "by the tetragonal structure or with the layers changing roles (within 2 meV)", "LDA": "by the tetragonal structure or with the layers changing roles (within 2 meV)", "HSE06": "by the tetragonal structure or with the layers changing roles (within 2 meV)"}, "lowest_free_path_found": {"search": "PET-MAD relaxed 14 paths, towards 3 reversed states. The one that was kept, by its r²SCAN+rVV10 top, began as the route by the tetragonal structure, taken as a moving front. It has 2 high summits in PET-MAD, of which r²SCAN+rVV10 refined 1.", "barrier_meV_per_formula_unit": {"r²SCAN+rVV10": 14.2, "r²SCAN": 13.5, "PBEsol": 14.1, "LDA": 11.1, "HSE06": 13.3}, "r²SCAN+rVV10": {"barrier_eV_per_cell": 0.45, "barrier_over_the_lowest_uniform_one": 0.74, "rows_of_oxygen_at_the_top": {"under a fifth of the way": 3, "on their way": 5, "over four fifths of the way": 0}}, "top": {"r²SCAN+rVV10": {"a_b_c_A": [5.248, 5.103, 5.119], "volume_per_cation_site_A3": 34.27, "by_element": {"Gd": {"coordination": 7.4, "bond_A": 2.338, "bader_charge_e": 2.22}, "Zr": {"coordination": 6.4, "bond_A": 2.139, "bader_charge_e": 2.69}, "Ti": {"coordination": 5.1, "bond_A": 1.954, "bader_charge_e": 2.33}, "O": {"coordination": 3.2, "bond_A": 2.14, "bader_charge_e": -1.34}}, "mean_anion_shifts_from_fluorite_A": {"tetragonal_along_a": 0.293, "polar_along_c": 0.14, "antipolar_along_c": 0.126}}, "gap_eV": {"r²SCAN+rVV10": 3.32, "HSE06": 4.58}}}, "changes": {"from": "ZrO2, stress-free", "the barrier to uniform reversal by the tetragonal structure, in meV per formula unit": {"r²SCAN+rVV10": -22.9, "r²SCAN": -21.2, "PBEsol": -21.9, "LDA": -23.9, "HSE06": -20.7, "methods_agree_on_the_sign": "yes"}, "the barrier to uniform reversal with the layers changing roles, in meV per formula unit": "Not compared, as the two cases' bands pass by different structures halfway.", "the barrier to uniform reversal across the cation planes, in meV per formula unit": {"r²SCAN+rVV10": -7.9, "r²SCAN": -11.5, "PBEsol": -11.2, "LDA": -7.7, "HSE06": -16.0, "methods_agree_on_the_sign": "yes"}, "the barrier on the lowest free path found, in meV per formula unit": {"r²SCAN+rVV10": -28.0, "r²SCAN": -27.3, "PBEsol": -27.5, "LDA": -27.2, "HSE06": -27.6, "methods_agree_on_the_sign": "yes", "note": "The two paths differ in kind, as only one has its rows in step at its top."}, "the polarisation that reverses by the tetragonal structure, in μC/cm²": {"r²SCAN+rVV10": -6.4, "r²SCAN": -6.5, "PBEsol": -6.4, "LDA": -7.0, "methods_agree_on_the_sign": "yes"}, "the polarisation that reverses across the cation planes, in μC/cm²": {"r²SCAN+rVV10": 0.6, "r²SCAN": 0.7, "PBEsol": 0.8, "LDA": 1.1, "methods_agree_on_the_sign": "yes"}}, "r²SCAN+rVV10_structure_at_the_top_by_the_tetragonal_structure": {"cell_A": [[10.481, 0.0, 0.0], [0.0, 10.211, 0.0], [0.0, 0.0, 10.223]], "fractional_positions": {"Gd": "0.0053 0.9990 0.0131; 0.4966 0.4980 0.5034", "Zr": "0.0084 0.0054 0.5064; 0.9969 0.2517 0.2559; 0.9920 0.2471 0.7573; 0.0153 0.5012 0.0123; 0.9982 0.4999 0.5138; 0.9940 0.7456 0.2564; 0.9929 0.7461 0.7571; 0.2456 0.0065 0.2581; 0.2396 0.0079 0.7562; 0.2505 0.2396 0.9985; 0.2587 0.2447 0.5013; 0.2403 0.5093 0.7523; 0.2618 0.7446 0.0112; 0.2563 0.7544 0.5139; 0.5086 0.0054 0.0118; 0.5090 0.0004 0.5126; 0.5091 0.2454 0.2655; 0.4956 0.2461 0.7628; 0.5140 0.5114 0.0002; 0.4926 0.7453 0.2538; 0.4895 0.7479 0.7562; 0.7452 0.0041 0.2568; 0.7448 0.0010 0.7602; 0.7620 0.2499 0.0086; 0.7607 0.2413 0.5087; 0.7377 0.5073 0.2551; 0.7398 0.5086 0.7527; 0.7640 0.7450 0.0019; 0.7574 0.7457 0.5060", "Ti": "0.2234 0.5186 0.2874", "O": "0.1475 0.1316 0.1390; 0.1091 0.1417 0.3866; 0.1443 0.1370 0.6321; 0.1158 0.1428 0.8813; 0.1193 0.3806 0.1562; 0.1539 0.4007 0.4117; 0.0855 0.3935 0.6612; 0.1712 0.3965 0.9064; 0.1500 0.6244 0.1468; 0.1022 0.6316 0.3874; 0.1379 0.6364 0.6345; 0.1069 0.6358 0.8911; 0.1026 0.8771 0.1668; 0.1707 0.9021 0.4148; 0.0865 0.8916 0.6573; 0.1718 0.8846 0.9019; 0.3935 0.1453 0.1334; 0.3632 0.1122 0.3887; 0.3951 0.1251 0.6343; 0.3576 0.1068 0.8866; 0.3791 0.3669 0.3533; 0.3383 0.3684 0.6440; 0.4148 0.3516 0.9240; 0.3974 0.6124 0.1324; 0.3397 0.6238 0.3770; 0.3820 0.6285 0.6370; 0.3585 0.6118 0.8842; 0.3453 0.8703 0.1554; 0.4206 0.8512 0.4143; 0.3401 0.8701 0.6578; 0.4221 0.8496 0.9178; 0.6466 0.1346 0.1375; 0.6100 0.1284 0.3899; 0.6466 0.1320 0.6387; 0.6048 0.1384 0.8904; 0.5791 0.3922 0.1524; 0.6565 0.3730 0.3928; 0.5914 0.3855 0.6667; 0.6711 0.3972 0.9105; 0.6463 0.6332 0.1252; 0.6086 0.6358 0.3716; 0.6405 0.6361 0.6302; 0.6119 0.6399 0.8769; 0.5887 0.8939 0.1631; 0.6694 0.8931 0.4108; 0.5866 0.8920 0.6628; 0.6653 0.8985 0.9155; 0.8893 0.1288 0.1441; 0.8590 0.1085 0.3904; 0.8965 0.1173 0.6356; 0.8526 0.1218 0.8813; 0.8468 0.3713 0.1561; 0.9130 0.3522 0.4102; 0.8398 0.3633 0.6546; 0.9259 0.3514 0.9169; 0.8974 0.6188 0.1377; 0.8522 0.6063 0.3912; 0.8899 0.6175 0.6408; 0.8592 0.6042 0.8911; 0.8433 0.8637 0.1539; 0.9213 0.8515 0.4106; 0.8361 0.8609 0.6533; 0.9041 0.8512 0.8957"}}, "run_times": ["tighter r²SCAN+rVV10 relaxations of the phases in our DFT code, 12 runs (95 atoms): 44 to 169 s each on 8 vCPUs (AMD EPYC, Intel Xeon).", "one route's r²SCAN+rVV10 relaxations and elastic bands in our DFT code, with starts and steps from PET-MAD, 3 runs (95 atoms): 1,009 to 2,553 s each on 8 vCPUs (Intel Xeon).", "a search for paths with PET-MAD, and its r²SCAN+rVV10 saddles in our DFT code, 2 runs (95 atoms): 1,078 to 1,634 s each on 16 vCPUs (Intel Xeon).", "r²SCAN+rVV10 single points in our DFT code, with a search for lower electronic states and Bader charges (95 atoms): 3,225 s on 8 vCPUs (Intel Xeon).", "the phases, bands and saddle relaxed again in r²SCAN, in our DFT code, with steps from PET-MAD (95 atoms): 2,032 s on 8 vCPUs (Intel Xeon).", "tighter r²SCAN relaxations of the phases in our DFT code (95 atoms): 347 s on 8 vCPUs (Intel Xeon).", "r²SCAN single points in our DFT code, with a search for lower electronic states (95 atoms): 890 s on 8 vCPUs (Intel Xeon).", "the phases, bands and saddle relaxed again in PBEsol, in our DFT code, with steps from PET-MAD (95 atoms): 6,036 s on 8 vCPUs (Intel Xeon).", "tighter PBEsol relaxations of the phases in our DFT code (95 atoms): 397 s on 8 vCPUs (Intel Xeon).", "PBEsol single points in our DFT code, with a search for lower electronic states (95 atoms): 481 s on 8 vCPUs (AMD EPYC).", "the phases, bands and saddle relaxed again in LDA, in our DFT code, with steps from PET-MAD (95 atoms): 1,361 s on 8 vCPUs (AMD EPYC).", "tighter LDA relaxations of the phases in our DFT code (95 atoms): 387 s on 8 vCPUs (Intel Xeon).", "LDA single points in our DFT code, with a search for lower electronic states (95 atoms): 706 s on 8 vCPUs (Intel Xeon).", "HSE06 single points in our DFT code, with a search for lower electronic states (95 atoms): 3,492 s on 16 vCPUs (Intel Xeon).", "r²SCAN+rVV10 single points in our DFT code, with a search for lower electronic states and Berry phases (95 atoms): 2,358 s on 8 vCPUs (Intel Xeon).", "r²SCAN single points in our DFT code, with a search for lower electronic states and Berry phases (95 atoms): 5,450 s on 8 vCPUs (Intel Xeon).", "PBEsol single points in our DFT code, with a search for lower electronic states and Berry phases (95 atoms): 2,807 s on 8 vCPUs (Intel Xeon).", "LDA single points in our DFT code, with a search for lower electronic states and Berry phases (95 atoms): 1,317 s on 8 vCPUs (AMD EPYC).", "r²SCAN+rVV10 single points in our DFT code, with a search for lower electronic states, 2 runs (95 atoms): 247 to 411 s each on 8 vCPUs (Intel Xeon)."]}